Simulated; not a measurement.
{"formula": "Ca2LaUS6", "space_group": "R3", "property": "magnetic ground state among collinear orders", "method": {"name": "r²SCAN+rVV10", "program": "dft", "known_error": "On compounds of Ce, Yb and the actinides in our tests, it told rightly whether a magnet has a net moment or is an antiferromagnet in 29 of 41, and gave moments to 30 of 43 that have no magnetic order. Its competing phases and elements may have used any of our builds. Put on one zero, their energies agreed within 0.13 meV per atom in nine of ten, but about one magnetic run in fifty ended in another state."}, "notes": ["The moments are spins alone, and a site's is that within a sphere whose radius is about 0.4 of its atom's shortest bond.", "A label such as S1 counts that element's sites, in the structure's order.", "The values with spin–orbit coupling rest on a further run, with no atom moved and the spins started along c. All the others leave it out. A small change in an actinide's spin doesn't show that the coupling matters little.", "A partly filled 5f shell has several states in r²SCAN, and a calculation can end in one that is up to 0.1 eV per atom above the lowest, with another gap and another ranking of the magnetic orders.", "The moments on uranium are the spins alone, without the orbital moment, which opposes the spin and is usually as large or larger. The real moments on uranium, and their order, may be quite different, or they may vanish.", "r²SCAN puts the filled 5f levels of uranium too high and the empty ones too low, so the real gap may be much wider than r²SCAN's.", "With spin–orbit coupling a gap in r²SCAN+rVV10 is usually too narrow, so it needn't be nearer the real one than the gap without."], "caution": "Some of these results are doubtful; see the notes after them.", "structure": {"cell": {"a": 7.034, "c": 18.548}, "sites": [["Ca", "3a", 0, 0, 0], ["Ca", "3a", 0, 0, 0.4904], ["La", "3a", 0, 0, 0.2047], ["U", "3a", 0, 0, 0.6938], ["S", "9b", 0.0388, 0.3384, 0.7666], ["S", "9b", 0.0439, 0.6613, 0.2695]], "relaxed_in": "r²SCAN+rVV10", "starting_structure": "a calculated one from the Alexandria database"}, "values": {"magnetic_order": "antiferromagnetic", "kind_of_order_is_decided_in_this_method": true, "net_moment_μB_per_formula_unit": 0.0, "site_moments_μB": {"U": [1.2, -1.2], "S1": [0.04, -0.04], "S2": [0.04, -0.04]}, "with_spin_orbit": {"sizes_of_spin_moments_μB": {"U": 1.1}}, "without_it_on_the_same_k_points": {"sizes_of_spin_moments_μB": {"U": 1.2}}, "list_of_orders": [{"order": "the ground state's order (spins opposed in none of the U–U pairs at 7.03 Å and all at 7.40 Å)", "energy_meV_per_magnetic_atom": -0.6}, {"order": "spins opposed in 2/3 of the U–U pairs at 7.03 Å and 1/3 at 7.40 Å", "energy_meV_per_magnetic_atom": -0.4}, {"order": "parallel spins", "energy_meV_per_magnetic_atom": 0}, {"order": "spins opposed in 2/3 of the U–U pairs at 7.03 Å and 2/3 at 7.40 Å", "energy_meV_per_magnetic_atom": 0.0}]}, "ground_state": {"method": "r²SCAN+rVV10", "program": "dft", "energy_above_hull_meV_per_atom": 104}, "notes_on_the_results": {"notes": ["By their coarse meshes of k-points, the list's energies can be several meV off.", "Spins are parallel out to 7.03 Å, and opposed in all of the U–U pairs at 7.40 Å and in all at 10.21 Å. The spins form alternating (001) layers, 6.2 Å apart. With its spins parallel, the net moment is 1.00 μB per formula unit, which counts the spin outside the spheres too. The spins lie 7.0 Å or more apart and hardly couple, so they would be paramagnetic at all but the lowest temperatures.", "This is the lowest state found from five collinear starts. The list's distances and energies, per U, are from rougher runs with fewer k-points, on the structure relaxed from parallel spins. With the full k-points, and relaxed only where that promised a gain, this state lies 0.6 meV per U below parallel spins. Relaxing this order promised next to no gain, so its structure is the one to which the parallel start relaxed. The list leaves out the state without moments, which lies at +664."]}}